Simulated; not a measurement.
{"material": "amorphous Sc₀.₈La₀.₂O₁.₀₉N₀.₂₇ on GaN", "family": "amorphous insulators on GaN and silicon carbide", "design": {"channel": "GaN", "host": "Sc", "guest": "La", "share": 0.2, "nitrogen": 0.2}, "what": "one cell of amorphous Sc₀.₈La₀.₂O₁.₀₉N₀.₂₇", "formula": "La9Sc35N12O48", "method": "Quenched from the melt with the learned potential PET-MAD, which also gave the vibrations, and relaxed with its cell in r²SCAN (our DFT code). The gap with vibrations is from one snapshot, so its difference from the gap at rest is noisy. A gap is at Γ. It passes over one filled level for every 20 anions, and up to as many empty ones that are spread over fewer than ten atoms. The optical permittivity is from r²SCAN in VASP.", "check_against_measurements": {"summary": "Barriers for holes were compared with 18 photoemission values from three groups, mostly of simple oxides on GaN. A change of insulator within one group's values was 0.63 eV off, against 1.03 eV for predicting no change, but among the metal oxides alone it was hardly better than predicting no change. Barriers for electrons failed the same check (1.6 eV off, no better than no change), and oxynitrides, the interface's own dipole and the other properties are unchecked.", "properties": {"barrier for holes": {"bar": "missed, with an error in a change of 0.63 eV, where 0.5 was allowed and predicting no change gives 1.03", "least_change_taken_as_resolved": "0.65 eV"}}, "failed": {"barrier for electrons": "an error in a change of 1.63 eV, against a bar of 0.50 and 1.60 for predicting no change"}}, "known_limit": "Against 12 measured cases on GaN and SiC, ten of this method's conduction edges were within about 0.8 eV, as often high as low. MgO's was about 3 eV too low, and that of an oxide of Al and Ti 1.5 eV too high. So a change in the barrier for electrons between insulators was no better than predicting none.", "caveats": ["By our own rule, a cell is partly crystallised if its cations' strongest Bragg peak is over half a perfect crystal's. Glassy ones have 0.15 to 0.4 of it, and some lie between.", "The hybrid's gaps of these glasses can miss those of real films by about 2 eV either way. Silica's is 9.9 eV against a measured 8.9 (Afanas'ev and Stesmans, 2000), and MgO's barriers on GaN are 2.3 eV for holes and 0.1 for electrons, against a measured 1.2 and 2.8 (Supardan and colleagues, 2019)."], "quench_ps": 14.1, "partly_crystallised": false, "gap_ev": {"r2scan": 2.973, "hse06": 3.769, "dielectric_dependent_pbe0": 4.227, "dielectric_dependent_pbe0_with_vibrations": 3.876}, "cations": {"La": {"anions_around": 6.444, "median_bond_angstrom": 2.496}, "Sc": {"anions_around": 5.429, "median_bond_angstrom": 2.116}}, "largest_force_left_ev_angstrom": 0.046, "structure_from_learned_potential": {"lattice_angstrom": [[11.386, 0.0, 0.0], [0.0, 11.386, 0.0], [0.0, 0.0, 11.386]], "sites_fractional": [["La", 0.2833, 0.3124, 0.9489], ["O", 0.5122, 0.2796, 0.5665], ["O", 0.3436, 0.4746, 0.0707], ["La", 0.8299, 0.5485, 0.6346], ["Sc", 0.4833, 0.8259, 0.2381], ["N", 0.8636, 0.9069, 0.4415], ["O", 0.4428, 0.8317, 0.8375], ["Sc", 0.5273, 0.0869, 0.4521], ["O", 0.4097, 0.9516, 0.1377], ["O", 0.5493, 0.9764, 0.3222], ["O", 0.7009, 0.1196, 0.4821], ["Sc", 0.4045, 0.9787, 0.953], ["O", 0.1839, 0.8654, 0.4963], ["N", 0.3479, 0.098, 0.5159], ["Sc", 0.214, 0.7833, 0.3341], ["La", 0.0534, 0.2549, 0.6683], ["Sc", 0.5804, 0.7438, 0.4746], ["O", 0.7463, 0.7024, 0.5147], ["La", 0.0148, 0.7211, 0.1289], ["Sc", 0.3874, 0.1937, 0.6642], ["O", 0.2042, 0.1707, 0.2941], ["La", 0.3047, 0.6589, 0.9611], ["Sc", 0.0779, 0.5266, 0.3962], ["O", 0.2332, 0.6882, 0.169], ["N", 0.9231, 0.0034, 0.9359], ["O", 0.7418, 0.7632, 0.9859], ["O", 0.9171, 0.5298, 0.4556], ["Sc", 0.8143, 0.373, 0.8791], ["O", 0.0241, 0.5277, 0.0513], ["O", 0.7696, 0.2028, 0.9319], ["O", 0.187, 0.9387, 0.2676], ["O", 0.0244, 0.7484, 0.9236], ["Sc", 0.1995, 0.0375, 0.425], ["Sc", 0.7854, 0.8547, 0.6075], ["O", 0.1537, 0.9126, 0.7313], ["Sc", 0.8859, 0.0877, 0.4848], ["N", 0.3914, 0.7305, 0.3705], ["O", 0.5069, 0.2096, 0.3213], ["Sc", 0.0788, 0.9111, 0.8892], ["La", 0.3286, 0.847, 0.6418], ["O", 0.5543, 0.8861, 0.5873], ["La", 0.5501, 0.4556, 0.0476], ["Sc", 0.7472, 0.2372, 0.1305], ["Sc", 0.8067, 0.053, 0.8041], ["Sc", 0.0398, 0.4946, 0.8734], ["O", 0.7099, 0.399, 0.4939], ["Sc", 0.5941, 0.3666, 0.3671], ["N", 0.5891, 0.0053, 0.9533], ["O", 0.9224, 0.1888, 0.3433], ["Sc", 0.8583, 0.7316, 0.8403], ["Sc", 0.8929, 0.4612, 0.1471], ["Sc", 0.2396, 0.0464, 0.134], ["Sc", 0.7391, 0.9481, 0.3072], ["O", 0.0676, 0.0801, 0.528], ["O", 0.8926, 0.0215, 0.6593], ["O", 0.4868, 0.5898, 0.8951], ["O", 0.0474, 0.4701, 0.6804], ["N", 0.8532, 0.62, 0.2203], ["N", 0.9234, 0.7661, 0.6735], ["O", 0.057, 0.6966, 0.3484], ["O", 0.0175, 0.4005, 0.2889], ["O", 0.7425, 0.3618, 0.2649], ["N", 0.7134, 0.0681, 0.1705], ["O", 0.2593, 0.3102, 0.7074], ["N", 0.9934, 0.3107, 0.8605], ["O", 0.5347, 0.5938, 0.547], ["O", 0.1249, 0.1721, 0.071], ["Sc", 0.6933, 0.2562, 0.6057], ["O", 0.92, 0.2748, 0.1133], ["Sc", 0.3786, 0.5787, 0.473], ["Sc", 0.566, 0.9679, 0.7562], ["Sc", 0.0464, 0.235, 0.2343], ["O", 0.7104, 0.3845, 0.7394], ["Sc", 0.8706, 0.7114, 0.3845], ["Sc", 0.0336, 0.8995, 0.6012], ["O", 0.7258, 0.8922, 0.7812], ["O", 0.8254, 0.8559, 0.1769], ["O", 0.6527, 0.7802, 0.3109], ["O", 0.2181, 0.5109, 0.8557], ["O", 0.7534, 0.4344, 0.0316], ["O", 0.578, 0.2523, 0.0792], ["O", 0.677, 0.653, 0.7667], ["Sc", 0.8606, 0.3543, 0.4033], ["Sc", 0.9741, 0.1772, 0.98], ["O", 0.3193, 0.6376, 0.6468], ["N", 0.2268, 0.4698, 0.4799], ["Sc", 0.5817, 0.1837, 0.9077], ["N", 0.4477, 0.4645, 0.3315], ["Sc", 0.7144, 0.7077, 0.1572], ["O", 0.2203, 0.9339, 0.99], ["Sc", 0.53, 0.0949, 0.168], ["Sc", 0.7634, 0.9546, 0.0381], ["Sc", 0.2169, 0.492, 0.6673], ["La", 0.326, 0.301, 0.3935], ["N", 0.5177, 0.6762, 0.125], ["O", 0.4147, 0.0707, 0.788], ["O", 0.8777, 0.5494, 0.8408], ["O", 0.3675, 0.1438, 0.036], ["La", 0.5347, 0.4958, 0.7231], ["O", 0.8799, 0.2658, 0.5672], ["O", 0.4755, 0.3321, 0.8709], ["Sc", 0.3813, 0.5882, 0.2148], ["Sc", 0.5917, 0.7359, 0.8919], ["O", 0.6483, 0.129, 0.7363]]}, "structure_after_r2scan": {"lattice_angstrom": [[11.575, 0.138, 0.119], [0.138, 10.983, -0.308], [0.119, -0.308, 11.569]], "sites_fractional": [["La", 0.2857, 0.3274, 0.9356], ["O", 0.5202, 0.2782, 0.5774], ["O", 0.3545, 0.4803, 0.0596], ["La", 0.8364, 0.5475, 0.6435], ["Sc", 0.4824, 0.8315, 0.2432], ["N", 0.8644, 0.8981, 0.437], ["O", 0.4504, 0.8331, 0.8348], ["Sc", 0.5292, 0.1023, 0.4536], ["O", 0.4174, 0.9633, 0.1362], ["O", 0.5521, 0.9866, 0.319], ["O", 0.7049, 0.1098, 0.4826], ["Sc", 0.4068, 0.9884, 0.9497], ["O", 0.1865, 0.8663, 0.5074], ["N", 0.3472, 0.1052, 0.5114], ["Sc", 0.2144, 0.7742, 0.3429], ["La", 0.054, 0.2593, 0.6745], ["Sc", 0.584, 0.7338, 0.4686], ["O", 0.746, 0.6961, 0.5131], ["La", 0.0194, 0.7311, 0.1407], ["Sc", 0.3891, 0.2006, 0.6671], ["O", 0.1965, 0.1618, 0.2828], ["La", 0.3151, 0.6797, 0.9631], ["Sc", 0.0765, 0.5158, 0.3949], ["O", 0.235, 0.6876, 0.1755], ["N", 0.9088, 0.9735, 0.9238], ["O", 0.7336, 0.763, 0.9805], ["O", 0.9183, 0.5218, 0.4571], ["Sc", 0.8247, 0.3849, 0.8852], ["O", 0.0306, 0.5311, 0.0568], ["O", 0.7777, 0.2013, 0.9311], ["O", 0.1892, 0.9284, 0.2744], ["O", 0.0393, 0.7408, 0.9243], ["Sc", 0.2012, 0.0358, 0.4294], ["Sc", 0.7885, 0.8521, 0.6019], ["O", 0.147, 0.9245, 0.748], ["Sc", 0.8911, 0.0816, 0.4868], ["N", 0.3931, 0.7348, 0.3726], ["O", 0.5131, 0.225, 0.3307], ["Sc", 0.0895, 0.9155, 0.9101], ["La", 0.3325, 0.8627, 0.6472], ["O", 0.5503, 0.8794, 0.586], ["La", 0.557, 0.4722, 0.0294], ["Sc", 0.7399, 0.254, 0.1361], ["Sc", 0.8017, 0.0467, 0.802], ["Sc", 0.0425, 0.5288, 0.8803], ["O", 0.7105, 0.3985, 0.5095], ["Sc", 0.5856, 0.3964, 0.3852], ["N", 0.5847, 0.0186, 0.9453], ["O", 0.9096, 0.1735, 0.342], ["Sc", 0.8748, 0.7632, 0.8475], ["Sc", 0.9081, 0.4595, 0.1509], ["Sc", 0.2385, 0.0306, 0.1365], ["Sc", 0.738, 0.958, 0.3084], ["O", 0.0667, 0.082, 0.5306], ["O", 0.8896, 0.0224, 0.6576], ["O", 0.4942, 0.594, 0.8841], ["O", 0.048, 0.4785, 0.6935], ["N", 0.8616, 0.6264, 0.2216], ["N", 0.9255, 0.7652, 0.6737], ["O", 0.0587, 0.6897, 0.3516], ["O", 0.0198, 0.3833, 0.286], ["O", 0.7339, 0.3719, 0.2795], ["N", 0.7083, 0.078, 0.1708], ["O", 0.2576, 0.3196, 0.7075], ["N", 0.9976, 0.3087, 0.8711], ["O", 0.5387, 0.5637, 0.5084], ["O", 0.0835, 0.0891, 0.0728], ["Sc", 0.7012, 0.2522, 0.6111], ["O", 0.9154, 0.2651, 0.1174], ["Sc", 0.3718, 0.5809, 0.4689], ["Sc", 0.5642, 0.9674, 0.7499], ["Sc", 0.0315, 0.2032, 0.2311], ["O", 0.7122, 0.3789, 0.7565], ["Sc", 0.8744, 0.7044, 0.3891], ["Sc", 0.0377, 0.9009, 0.6163], ["O", 0.722, 0.8828, 0.7752], ["O", 0.8193, 0.8615, 0.169], ["O", 0.6536, 0.7825, 0.3119], ["O", 0.2181, 0.5325, 0.8555], ["O", 0.7627, 0.4388, 0.0447], ["O", 0.5739, 0.2626, 0.0769], ["O", 0.6633, 0.6428, 0.7352], ["Sc", 0.8534, 0.3506, 0.4066], ["Sc", 0.9585, 0.1663, 0.9763], ["O", 0.338, 0.6356, 0.647], ["N", 0.2201, 0.4722, 0.4849], ["Sc", 0.5953, 0.196, 0.9045], ["N", 0.427, 0.4615, 0.3257], ["Sc", 0.7196, 0.7076, 0.1559], ["O", 0.2419, 0.8974, 0.9917], ["Sc", 0.5338, 0.1067, 0.1751], ["Sc", 0.7526, 0.9548, 0.0349], ["Sc", 0.2161, 0.5015, 0.6697], ["La", 0.3161, 0.2993, 0.3796], ["N", 0.5228, 0.672, 0.1333], ["O", 0.4024, 0.055, 0.7669], ["O", 0.8749, 0.5661, 0.8507], ["O", 0.3274, 0.1456, 0.0235], ["La", 0.5325, 0.4918, 0.7033], ["O", 0.8823, 0.2682, 0.5698], ["O", 0.4687, 0.3182, 0.8495], ["Sc", 0.381, 0.5867, 0.2116], ["Sc", 0.6006, 0.737, 0.8696], ["O", 0.65, 0.1246, 0.7346]]}, "run_times": ["r²SCAN and HSE06 on the channel's crystal in our DFT code (4 atoms): 11 s on 16 vCPUs (Intel Xeon).", "melt, quench and vibrations of the glass with PET-MAD, 6 runs (104 atoms): 1,725 to 2,470 s each on 4 vCPUs (AMD EPYC).", "r²SCAN relaxation of the glass in our DFT code, 6 runs (104 atoms): 177 to 760 s each on 16 vCPUs (Intel Xeon).", "levels of the glass in our DFT code, once with HSE06 and twice with dielectric-dependent PBE0, 6 runs (104 atoms): 423 to 612 s each on 16 vCPUs (Intel Xeon).", "melt and quench of the insulator on the channel with PET-MAD, 10 runs (285 atoms): 744 to 4,733 s each on 16 vCPUs (AMD EPYC, Intel Xeon).", "r²SCAN relaxation of the stack in our DFT code, 10 runs (375 atoms): 665 to 1,162 s each on 16 vCPUs (Intel Xeon)."]}